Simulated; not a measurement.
{"formula": "Ti2CS", "space_group": "P6_3/mmc", "property": "the elastic constants, and the bulk, shear and Young's moduli", "method": {"name": "small strains, starting from the crystal as relaxed in r²SCAN+D4", "program": "our DFT code", "run_in": "r²SCAN+D4", "as_run": ["Our DFT code strained the relaxed crystal, in r²SCAN+D4."], "in_general": "The cell is strained slightly along each independent direction, its atoms are relaxed, and the elastic constants are read from the stresses, in the ground state's own method and magnetic order. The moduli are Hill's means for a dense polycrystal at 0 K. They say how a perfect crystal gives at first, and nothing of when it yields or breaks. Our DFT code, VASP or ABINIT gives the forces and stresses, and our own scripts fit the constants to them. Outside our DFT code they also relax the atoms, and they correct VASP's stress for its cutoff."}, "notes": ["Our DFT code strained the relaxed crystal, in r²SCAN+D4."], "values": {"bulk_modulus_in_GPa": 192, "shear_modulus_in_GPa": 144, "Young's_modulus_in_GPa": 346}, "structure": {"cell": {"a": 3.194, "c": 11.194}, "sites": [["Ti", "4f", "1/3", "2/3", 0.5991], ["C", "2a", 0, 0, 0], ["S", "2c", "1/3", "2/3", 0.25]], "relaxed_in": "r²SCAN+D4", "starting_structure": "a measured one from the Crystallography Open Database"}, "notes_on_the_results": {"notes": ["Elastic constants in GPa (atoms relaxed under strains of about 2%, x along a and y in the plane of a and b): C₁₁ = 358, C₁₂ = 103, C₁₃ = 106, C₃₃ = 385, C₄₄ = 169.", "A polycrystal, by Hill's mean: bulk modulus 192 GPa, shear modulus 144 GPa, Young's modulus 346 GPa, Poisson's ratio 0.20.", "A scan of these strained cells with the program dftd4 found no sharp step in D4."]}, "run_times": {"this_calculation": ["Our DFT code, r²SCAN+D4 relaxation in a fixed cell for the elastic constants, 5 runs (8 atoms, 2,646 k-points): from 10 s (3 steps) to 2.6 min (5 steps) on 16 vCPUs, summing to 4.1 min.", "dftd4, D4 dispersion coefficients under strain (8 atoms): 1 s on 4 vCPUs (Intel Xeon).", "Together these used 66 vCPU-minutes."]}}